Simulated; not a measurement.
{"formula": "Rh2SbTe2", "space_group": "P6_3/mmc", "property": "band gap", "method": {"name": "HSE06, without phonons or spin–orbit coupling, but for the values that name the coupling", "program": "dft", "known_error": "In our tests HSE06 closed several narrow gaps, of up to 0.3 eV, and an optical one of 0.75 eV. A zero can also be false where the real crystal has a lower symmetry."}, "notes": ["The calculation keeps the crystal's symmetry, so it could miss a gap that needs orbitals or charges to order, or atoms to pair."], "structure": {"cell": {"a": 3.94, "c": 16.426}, "sites": [["Rh", "4e", 0, 0, 0.1648], ["Sb", "2c", "1/3", "2/3", 0.25], ["Te", "4f", "1/3", "2/3", 0.5813]], "relaxed_in": "r²SCAN+rVV10", "starting_structure": "a calculated one from the Alexandria database"}, "values": {"band_gap_eV": 0.0, "band_gap_with_spin_orbit_eV": 0.0}, "ground_state": {"method": "r²SCAN+rVV10", "program": "dft", "energy_above_hull_meV_per_atom": 46, "band_gap_eV": 0.0, "band_gap_with_spin_orbit_eV": 0.0, "magnetic_order": "none"}, "notes_on_the_results": {"notes": ["When HSE06 is made self-consistent with spin–orbit coupling, there is still no gap."]}, "run_times": {"this_property": ["HSE06 single point with band energies (10 atoms, 98 k-points, bands at 8 k-points): 28 s on 16 vCPUs (AMD EPYC).", "HSE06 single point (10 atoms, 98 k-points): 14 s on 16 vCPUs (AMD EPYC).", "r²SCAN+SOC single point with band energies (10 atoms, 162 k-points, with a search for the band edges over many further k-points): 16 s on 16 vCPUs (Intel Xeon).", "HSE06+SOC single point with band energies (10 atoms, 98 k-points, bands at 2 k-points): 2.2 min on 32 vCPUs (AMD EPYC).", "r²SCAN single point, 2 runs (10 atoms): 9 s (72 k-points) and 16 s (507 k-points) on 4 vCPUs (AMD EPYC).", "r²SCAN single point with band energies (10 atoms, 300 k-points, bands at 114 k-points): 10 s on 16 vCPUs (AMD EPYC).", "Together these used 89 vCPU-minutes."]}}